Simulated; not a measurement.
{"formula": "Sn2AsSe", "space_group": "I4_1/amd", "property": "relaxed structure and formation energy", "method": {"name": "r²SCAN+rVV10", "program": "dft"}, "notes": ["A learned potential took the relaxation's first steps, and DFT finished it. No distortion of lower symmetry was looked for, except any that an order of spins or orbitals brings, so the crystal may be unstable against one.", "The values with spin–orbit coupling rest on a further run, with no atom moved. All the others leave it out.", "The hull is built from a list of measured and predicted phases of these elements, in the same method. Most of those were relaxed by a learned potential and then loosely by DFT, which in a few left the potential's cell as it was.", "The states at the Fermi level are averaged over about 0.1 eV.", "The formation energy is relative to grey Sn, grey As and trigonal Se.", "Our list of phases has no other structure of this formula, so none was compared."], "values": {"formation_energy_eV_per_atom": -0.238, "energy_above_hull_meV_per_atom": 49, "cohesive_energy_eV_per_atom": 3.41, "band_gap_eV": 0.0, "states_at_fermi_level_per_eV_per_atom": 0.35, "unenhanced_sommerfeld_coefficient_mJ_per_K2_per_mol_of_atoms": 0.82, "density_g_per_cm3": 6.49, "volume_Å3_per_atom": 25.03, "magnetic_order": "none", "formation_energy_with_spin_orbit_eV_per_atom": -0.23, "band_gap_with_spin_orbit_eV": 0.0, "states_at_fermi_level_with_spin_orbit_per_eV_per_atom": 0.35, "dimensions_of_bonding": 3, "is_polar": false, "nearest_neighbours_Å": {"Sn–As": 2.85, "Sn–Se": 2.9}, "neighbours": {"Sn": "3 As (1 at 2.85 and 2 at 2.90 Å) and 3 Se (2 at 2.90 and 1 at 3.11 Å) [SnAs₃Se₃ octahedron]", "As": "6 Sn (2 at 2.85 and 4 at 2.90 Å)", "Se": "6 Sn (4 at 2.90 and 2 at 3.11 Å)"}, "shortest_distances_of_other_pairs_Å": {"Sn–Sn": 3.98}, "lowest_mixture_of_other_formulas": [{"formula": "SnSe", "space_group": "Pnma", "share_of_atoms": 0.5, "formation_energy_eV_per_atom": -0.478, "structure_is_from": "the Materials Project"}, {"formula": "SnAs", "space_group": "I4mm", "share_of_atoms": 0.5, "formation_energy_eV_per_atom": -0.094, "structure_is_by_analogy": true}], "energy_above_that_mixture_meV_per_atom": 49}, "structure": {"origin_choice": 2, "cell": {"a": 5.792, "c": 11.935}, "sites": [["Sn", "8e", 0, 0.25, 0.1142], ["As", "4a", 0, 0.75, 0.125], ["Se", "4b", 0, 0.25, 0.375]], "relaxed_in": "r²SCAN+rVV10", "before_relaxation": {"source": "a calculated one from the Alexandria database", "space_group": "I4_1/amd", "origin_choice": 2, "cell": {"a": 5.856, "c": 12.155}, "sites": [["Sn", "8e", 0, 0.25, 0.1129], ["As", "4a", 0, 0.75, 0.125], ["Se", "4b", 0, 0.25, 0.375]]}}, "notes_on_the_results": {"notes": ["Through its 3 As and 3 Se, Sn shares edges with 12 Sn, and corners with 6 Sn (Sn–As/Se–Sn 175 to 180°).", "No moments survive from a start with parallel spins."], "on_the_method": {"known_error": "On compounds with a large volume per atom in our tests, it missed measured formation enthalpies by 0.06 eV per atom and volumes by 1.7% on average. Its competing phases and elements may have used any of our builds. Put on one zero, their energies agreed within 0.13 meV per atom in nine of ten, but about one magnetic run in fifty ended in another state."}}, "run_times": {"relaxation_and_ground_state": ["The learned potential PET-MAD, first guess at the structure, which DFT may not use (8 atoms): 12 s on 4 vCPUs (AMD EPYC).", "r²SCAN+rVV10 single point, 4 runs (8 atoms): from 7 s (144 k-points, light settings) to 13 s (432 k-points) on 4 vCPUs (AMD EPYC), summing to 40 s.", "r²SCAN+rVV10 relaxation, 2 runs (8 atoms): 9 s (432 k-points, 4 steps) and 10 s (200 k-points, 5 steps) on 16 vCPUs (AMD EPYC).", "r²SCAN+rVV10 single point with band energies (8 atoms, 245 k-points, bands at 105 k-points): 8 s on 16 vCPUs (AMD EPYC).", "r²SCAN+rVV10 single point with density of states (8 atoms, 5×5×5 k-mesh, 10×10×10 k-mesh for the density of states): 10 s on 16 vCPUs (AMD EPYC).", "r²SCAN+rVV10+SOC single point with density of states (8 atoms, 5×5×5 k-mesh, 10×10×10 k-mesh for the density of states): 20 s on 16 vCPUs (AMD EPYC).", "Together these used 19 vCPU-minutes."]}}